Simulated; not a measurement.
{"property": "binding of a point defect to a dislocation", "host": "GaP", "host_structure": "zinc-blende", "dislocation": "Lomer edge dislocation", "burgers_vector": "1/2⟨110⟩, 3.86 Å long", "line": "⟨110⟩", "glide_plane": "{001}", "core": "P core", "form": "5/7 ring (rings as seen along the line)", "defect": "Cd in place of Ga", "series": ["Substitutes for Ga, and its vacancy, at the Lomer edge dislocation (P core) in GaP, by defect", "Cd in place of Ga at the dislocations of GaP, by dislocation"], "definition": "The defect's energy in the perfect crystal less that at its best place found at the core, each over the same cell without it, so that a positive value means attraction. The defect is defined by the atoms added and removed, and may take any shape. The main value has the Fermi level at the middle of each method's own gap, and on each side the charge that HSE06 makes stable there, among those found. The cores' own bands keep their filling.", "cell": "A periodic cell of 560 atoms, 15.4 Å long along the line, has two straight dislocations of opposite sign. Each lies 19 Å from the nearest other, and the cell was strained to cancel its mean stress, except along the line. The two cores are chemically unlike, and can carry opposite charges, which shifts each one's electrostatic potential. One dislocation takes the defect.", "method": "Plane-wave PAW DFT in our DFT code, at 0 K, with no vibrations or spin–orbit coupling. Every run has a cutoff of 330 eV (the middle of its fade, and below the program's default for many elements) and Gaussian smearing of 0.01 eV. r²SCAN relaxed the structures, at its own lattice. The values in HSE06 and a dielectric-dependent r²SCAN hybrid (10.7% exact exchange, which is 1/ε∞ in r²SCAN) are single points on those. Each supercell's energy follows our DFT code's search for lower electronic states, magnetic ones included. The reference is a perfect supercell of 576 atoms with the same length along the line. Forces are under 0.02 eV/Å, at the k-point (¼, ¼, ¼). Charged cells have Kumagai and Oba's correction, with r²SCAN's static permittivity (a mean of 11.4), and the two cells are aligned by the potential at the atoms farthest from the cores. A charge counts only where our own test finds its carriers bound to the defect, and not spread through the cell or along a core. A carrier that only a hybrid's own relaxation would trap is missed.", "search": "At the core the learned potential PET-MAD made 56 relaxations, from unlike sites and from random leaps. At each charge of the main search another learned potential relaxed 36 starts. DFT relaxed 11 structures: the lowest of those and some sites picked for their strain or bonding, and at other charges its own lowest and some with a bond opened. The perfect crystal was searched likewise, with 4 in DFT.", "known_errors": "This kind of calculation missed its small check against measurements. In Si, r²SCAN binds neutral O 44% and neutral B 90% more strongly than measured, and neutral Au 53% more weakly, though measurements average over sites. A weaker check of sites, mostly against images of nitride alloys, passed with 9 of 10: in eight cases in GaN, AlN and diamond (four from one experiment) r²SCAN puts the solute on the observed side of the core, as its size alone would, and in GaN it picks the dislocation that gathers more Al, but not the one that gathers more Mg. Binding energies in other hosts, and the charge levels, are unchecked. In 15 repeats, a cell with 1.8 times the atoms changed r²SCAN's binding by 0.025 eV (3%) on average, and by up to 0.08 eV (20%) for a charged dopant in GaAs. In 5, a longer line changed it by 0.016 eV (1%) on average. In 29 random cases, two searches from different seeds, one twice as wide and neither with exchanges of atoms, gave main values within 0.05 eV in 25. For a vacancy and an interstitial in SiC they differed by 0.6 and 0.7 eV (19 and 66%). In 6 cases the energy at some charge differed by over 0.1 eV, so the other charges and the levels are less sure. On 67 bindings in 14 semiconductors, r²SCAN in VASP differed by 0.024 eV (2%) on average, and at most by 0.18 eV (43%), for Cu in InP. That leaves out five in which VASP ended in another spin state, and those in which it gave no value. In 58 tests of r²SCAN, PBEsol and RPBE on small cells, these settings gave forces within 0.5% of those at 600 eV with the default cores.", "doubts": ["A charged defect's binding here includes the electrostatic potential of a charged line, which depends on the distance to the other core, and in a real crystal on its screening.", "Some of these results are doubtful; see the notes after them."], "charge": {"at_the_core": -1, "in_the_perfect_crystal": -1}, "binding_energy_eV": {"r²SCAN": 1.42, "HSE06": 1.43, "dielectric-dependent r²SCAN hybrid": 1.46}, "agreement": "All find attraction. They span 0.04 eV, or 3% of their mean size.", "by_charge": {"+1": {"r²SCAN at the core": "leaves holes in a band", "r²SCAN in the perfect crystal": "leaves holes in a band"}, "0": {"r²SCAN at the core": "leaves holes in a band", "r²SCAN in the perfect crystal": "leaves holes in a band"}, "−1": {"r²SCAN at the core": "4 P at 2.57–2.66 Å, 0.0 μB", "r²SCAN in the perfect crystal": "4 P at 2.49–2.50 Å, 0.0 μB", "binding_eV": {"r²SCAN": 1.42, "HSE06": 1.43}}}, "charge_levels": {"about": "Transitions between the charges that count, in eV above the perfect crystal's valence edge, so with no shallow, hydrogen-like ones. HSE06 has only the charges that r²SCAN makes stable, or nearly so, in or near its gap, at the core or in the crystal. The core's are given only within the window in which the clean core stays neutral, as judged by the clean array's bands and by opening a bond to trap two carriers.", "r²SCAN": {"crystal's_gap": 1.85, "in_the_perfect_crystal": "none found", "window": [0.34, 1.14], "at_the_core": "none found", "binding_eV_with_the_Fermi_level_at_the_window's_ends": [1.42, 1.42]}, "HSE06": {"crystal's_gap": 2.23, "in_the_perfect_crystal": "none found", "window": [0.37, 1.59], "at_the_core": "none found", "binding_eV_with_the_Fermi_level_at_the_window's_ends": [1.43, 1.43]}}, "by_place": {"about": "r²SCAN's binding at each unlike place that it relaxed, with the charge −1 there and in the perfect crystal. ", "columns": ["x from the core's middle (Å)", "y", "the clean site's volume (% over the crystal's)", "nearest atoms", "binding (eV)"], "rows": [[0.0, -3.4, 18.0, "4 P at 2.57–2.66 Å", 1.42], [2.7, -0.9, 7.6, "4 P at 2.52–2.61 Å", 0.97], [9.5, 7.3, 0.0, "4 P at 2.48–2.50 Å", 0.03, "between the dislocations"], [0.0, 5.1, -8.8, "4 P at 2.41–2.42 Å", -0.55]]}, "structures_in_r²SCAN": {"about": "Of the main states. Atoms are given in Å from the guest, with z along the line, and at the core y normal to {001}. The crystal's nearest neighbours are 2.36 Å apart. A Löwdin charge depends on its basis, and suits only a comparison of the two places.", "clean_core": {"period_ang": 3.86, "in_7.71_ang_of_line": {"rings_of_3_4_5_or_7_atoms": {"5": 4, "7": 4}, "atoms_without_their_four_usual_neighbours": {"P bonded to 3 Ga and 1 P": 4}}, "shortest_and_longest_bonds_ang": {"Ga–P": [2.26, 2.55], "P–P": [2.24, 2.24]}, "least_and_greatest_bond_angle_deg": [94, 128]}, "at_the_core": {"ang_from_the_core's_middle": 3.4, "side": "away from the extra half-plane (stretched)", "clean_site's_Voronoi_volume_percent_over_the_crystal's": 18.0, "clean_site's_neighbours": {"P": 4}, "electron's_potential_energy_at_the_clean_site_over_the_far_atoms'_eV": -0.71, "nearest_atoms": "4 P at 2.57–2.66 Å", "ang_off_its_site": 0.12, "host_atoms_that_moved_over_0.3_bonds": 0, "Lowdin_charge_e": 1.27, "moment_added_to_the_cell_muB": 0.0, "charge_correction_eV": 0.07, "atoms": ["Cd 0.00 0.00 0.00", "P 0.00 -1.62 1.99", "P 0.00 -1.62 -1.99", "P 2.34 1.26 0.00", "P -2.34 1.26 0.00", "Ga 0.00 -0.17 3.85", "Ga 0.00 -0.17 -3.85", "Ga 1.95 -3.03 1.95", "Ga 1.95 -3.03 -1.95", "Ga -1.95 -3.03 1.95", "Ga -1.95 -3.03 -1.95", "Ga 2.63 2.55 1.93", "Ga -2.64 2.55 1.92", "Ga 2.63 2.55 -1.93", "Ga -2.64 2.55 -1.93", "Ga 4.16 -0.24 0.00", "Ga -4.16 -0.24 0.00"]}, "in_the_perfect_crystal": {"nearest_atoms": "4 P at 2.49–2.50 Å", "ang_off_its_site": 0.0, "host_atoms_that_moved_over_0.3_bonds": 0, "Lowdin_charge_e": 1.32, "moment_added_to_the_cell_muB": 0.0, "charge_correction_eV": 0.07, "atoms": ["Cd 0.00 0.00 0.00", "P 1.18 -0.84 2.03", "P 1.18 -0.84 -2.03", "P -2.35 -0.83 0.00", "P 0.00 2.50 0.00", "Ga 0.03 -0.02 -3.87", "Ga 0.03 -0.02 3.87", "Ga -3.37 -0.02 -1.92", "Ga -3.37 -0.02 1.92", "Ga -1.11 3.18 -1.92", "Ga -2.26 -3.15 0.00", "Ga -1.10 3.18 1.92", "Ga 2.22 3.18 0.00", "Ga 1.14 -3.15 -1.95", "Ga 3.35 -0.02 -1.95", "Ga 1.14 -3.15 1.96", "Ga 3.35 -0.02 1.96"]}}, "notes_on_the_results": {"doubts": ["So whatever happens over about 5 Å from a core may owe more to the cell than to a lone dislocation."]}, "run_times": ["r²SCAN relaxation of the host alone in the dipole's cell, with a search for lower electronic states, in our DFT code (560 atoms): 37 s on one H200.", "a search of a defect's sites and shapes, with the learned potential PET-MAD, 2 runs (560 to 576 atoms): 229 to 241 s each on 16 vCPUs (AMD EPYC 9755).", "r²SCAN relaxation of the defect in the dipole's cell, with a search for lower electronic states, in our DFT code, 11 runs (560 atoms): 40 to 84 s each on one H100.", "relaxations with a learned potential, and not DFT, 6 runs (560 to 576 atoms): 3 to 6 s each on one shared H100.", "HSE06 single point of the defect in the dipole's cell, with a search for lower electronic states, in our DFT code (560 atoms): 83 s on one H100.", "HSE06 single point of the host alone in the dipole's cell, with a search for lower electronic states, in our DFT code (560 atoms): 84 s on one H200.", "r²SCAN relaxation of carriers that the clean core traps, in the dipole's cell, with a search for lower electronic states, in our DFT code, 2 runs (560 atoms): 68 to 69 s each on one H200.", "dielectric-dependent r²SCAN hybrid single point of the defect in the dipole's cell, with a search for lower electronic states, in our DFT code (560 atoms): 109 s on one H100.", "dielectric-dependent r²SCAN hybrid single point of the host alone in the dipole's cell, with a search for lower electronic states, in our DFT code (560 atoms): 104 s on one H200.", "r²SCAN relaxation of the host alone in the perfect supercell, with a search for lower electronic states, in our DFT code (576 atoms): 35 s on one H200.", "r²SCAN relaxation of the defect in the perfect supercell, with a search for lower electronic states, in our DFT code, 4 runs (576 atoms): 40 to 73 s each on one H100.", "HSE06 single point of the defect in the perfect supercell, with a search for lower electronic states, in our DFT code (576 atoms): 90 s on one H100.", "HSE06 single point of the host alone in the perfect supercell, with a search for lower electronic states, in our DFT code (576 atoms): 79 s on one H200.", "dielectric-dependent r²SCAN hybrid single point of the defect in the perfect supercell, with a search for lower electronic states, in our DFT code (576 atoms): 123 s on one H100.", "dielectric-dependent r²SCAN hybrid single point of the host alone in the perfect supercell, with a search for lower electronic states, in our DFT code (576 atoms): 112 s on one H200."]}